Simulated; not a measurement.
{"formula": "Y4Rh2Pd", "space_group": "I-42d", "property": "Bader charges", "method": {"name": "r²SCAN, with Bader's analysis of the density", "program": "our DFT code", "known_error": "In our tests on over 100 crystals, our DFT code's and VASP's mean charges of an element differed by 0.01 e in the median, and by about 0.3 e at most, in perchlorates, where our DFT code's match a calculation with all the electrons."}, "notes": ["A Bader charge is not an oxidation state: in a salt it's usually smaller, and in an alloy it also counts how the atoms share the space.", "Our own script averages the atoms' charges, and gives any maximum of the density on a bond between two like atoms of a non-metal or metalloid to those atoms.", "Electrons between the atoms, as in an electride, count as an atom's unless the density has a maximum there."], "structure": {"cell": {"a": 8.662, "c": 8.593}, "sites": [["Y", "16e", 0.0603, 0.188, 0.3205], ["Rh", "8d", 0.3697, 0.25, 0.125], ["Pd", "4a", 0, 0, 0]], "relaxed_in": "r²SCAN", "starting_structure": "a calculated one from the Alexandria database"}, "values": {"mean_charges_e": {"Y": 1.56, "Rh": -2.18, "Pd": -1.87}, "mean_basin_volumes_Å3": {"Y": 16.5, "Rh": 32.1, "Pd": 31.1}}, "ground_state": {"method": "r²SCAN", "program": "our DFT code", "energy_above_hull_meV_per_atom": 44, "magnetic_order": "none"}, "run_times": {"this_property": ["Our DFT code, r²SCAN single point with Bader charges (14 atoms, 256 k-points): 93 s on 4 vCPUs (Intel Xeon)."]}}